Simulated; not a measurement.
{"formula": "Cu3SbS4", "space_group": "Pmn2_1", "property": "Seebeck coefficient against doping and temperature", "of": {"carriers": "electrons"}, "method": {"name": "Boltzmann equation at a constant relaxation time, on r²SCAN's bands with spin–orbit coupling", "program": "The DFT code and BoltzTraP2 26.3.1", "known_error": "In our tests on six undoped semimetals at 300 K, it had the wrong sign in four, and missed the measured coefficients by 9 to 177 μV/K. In later tests with the DFT code on ScAs and WSi₂, whose bands overlap by over 1 eV, it had the right signs, and missed their small coefficients by up to 7 μV/K. In our tests on 18 doped crystals with gaps under 1 eV in r²SCAN, it missed 76 measured coefficients by 24 μV/K in the median, and nine in ten by under 100."}, "notes": ["BoltzTraP2 interpolated the bands from 153 k-points that symmetry leaves distinct, and misses further points near the edges by about 1 meV.", "The undoped values hang on the gap, and the coefficient above all on the assumption that electrons and holes have the same relaxation time.", "Each mass is that of one parabolic band with as many electrons and the same conductivity or Seebeck coefficient. Those are of the electrons alone, and count the undoped crystal's own among them.", "The values without an axis are for grains of all orientations side by side.", "While one sign of carrier conducts, the coefficient depends on how the relaxation time changes with energy, and not on its length. The second set of values has scattering in proportion to the density of states, which in doped crystals missed measurements by more, nearly always falling short, and sometimes had the wrong sign.", "Doping only moves the Fermi level in the static crystal's bands, which is crude at 10²¹ per cm³. Phonon drag and polarons are left out, and whether the crystal can be so doped or so heated isn't calculated.", "The remaining notes are on the crystal's structure and ground state.", "A real form can lie above another if it is made at high pressure or temperature. DFT can also misrank two forms, as r²SCAN puts rutile above anatase, and hcp Co above bcc.", "r²SCAN puts Cu's and Ag's filled d levels too high, so such a compound's gap is typically 0.6 to 1.1 eV too narrow, and can close."], "caution": "Some of these results are doubtful; see the notes after them.", "values": {"net_doping_per_cm3": [1e+18, 1e+19, 1e+20, 1e+21], "seebeck_coefficient_microvolt_per_K": {"300 K": [-96, -134, -140, -58], "600 K": [-46, -56, -128, -97], "900 K": [-7, -11, -45, -108]}, "seebeck_coefficient_with_scattering_by_density_of_states_microvolt_per_K": {"300 K": [-56, -36, 28, -25], "600 K": [-34, -33, -19, -14], "900 K": [-15, -15, -16, -11]}, "seebeck_coefficient_by_axis_microvolt_per_K": {"a": {"300 K": [-130, -165, -160, -65], "600 K": [-111, -120, -172, -105], "900 K": [-79, -82, -109, -121]}, "b": {"300 K": [-89, -120, -110, -12], "600 K": [6, -3, -66, -42], "900 K": [66, 63, 36, -44]}, "c": {"300 K": [-45, -93, -130, -66], "600 K": [24, 13, -83, -105], "900 K": [63, 59, 20, -106]}}, "conductivity_over_relaxation_time_1e18_per_ohm_m_s": {"300 K": [1.1, 1.3, 4.4, 24], "600 K": [4.0, 4.1, 5.1, 21], "900 K": [8.4, 8.4, 8.7, 19]}, "conductivity_over_relaxation_time_by_axis_1e18_per_ohm_m_s": {"a": {"300 K": [1.5, 1.8, 6.9, 45], "600 K": [5.9, 6.1, 8.2, 40], "900 K": [13, 13, 14, 35]}, "b": {"300 K": [0.99, 1.2, 3.6, 10], "600 K": [2.9, 2.9, 3.4, 8.4], "900 K": [5.3, 5.3, 5.2, 7.3]}, "c": {"300 K": [0.84, 0.96, 2.8, 16], "600 K": [3.3, 3.3, 3.6, 14], "900 K": [7.3, 7.3, 7.2, 13]}}, "undoped_seebeck_coefficient_microvolt_per_K": {"300 K": -90, "600 K": -45, "900 K": -7}, "undoped_seebeck_coefficient_with_scattering_by_density_of_states_microvolt_per_K": {"300 K": -58, "600 K": -35, "900 K": -15}, "undoped_seebeck_coefficient_by_axis_microvolt_per_K": {"a": {"300 K": -124, "600 K": -110, "900 K": -78}, "b": {"300 K": -85, "600 K": 7, "900 K": 66}, "c": {"300 K": -38, "600 K": 26, "900 K": 63}}, "undoped_conductivity_over_relaxation_time_1e18_per_ohm_m_s": {"300 K": 1.1, "600 K": 4.0, "900 K": 8.4}, "undoped_conductivity_over_relaxation_time_by_axis_1e18_per_ohm_m_s": {"a": {"300 K": 1.4, "600 K": 5.9, "900 K": 13}, "b": {"300 K": 0.98, "600 K": 2.9, "900 K": 5.3}, "c": {"300 K": 0.84, "600 K": 3.3, "900 K": 7.4}}, "undoped_carriers_of_each_sign_per_cm3": {"300 K": 1.2e+19, "600 K": 7.6e+19, "900 K": 2e+20}, "fermi_level_above_the_conduction_band_bottom_eV": {"300 K": [0.02, 0.03, 0.09, 0.22], "600 K": [0.02, 0.02, 0.06, 0.2], "900 K": [0.01, 0.02, 0.04, 0.17]}, "conductivity_mass_in_electron_masses": {"300 K": [0.42, 0.44, 0.64, 1.2], "600 K": [0.87, 0.88, 0.93, 1.4], "900 K": [1.3, 1.3, 1.3, 1.6]}, "seebeck_mass_in_electron_masses": {"300 K": [0.67, 0.73, 1.2, 2.0], "600 K": [1.5, 1.5, 1.6, 1.8], "900 K": [1.6, 1.6, 1.6, 1.6]}, "highest_power_factor_over_relaxation_time_1e10_W_per_m_K2_s": {"300 K": 11, "600 K": 22, "900 K": 22}, "doping_at_that_power_factor_per_cm3": {"300 K": 4e+20, "600 K": 6e+20, "900 K": 1e+21}, "seebeck_coefficient_at_that_power_factor_microvolt_per_K": {"300 K": -98, "600 K": -126, "900 K": -108}, "with_a_coefficient_of_at_least_100_microvolt_per_K": {"highest_power_factor_over_relaxation_time_1e10_W_per_m_K2_s": {"300 K": 11}, "doping_at_that_power_factor_per_cm3": {"300 K": 4e+20}, "seebeck_coefficient_at_that_power_factor_microvolt_per_K": {"300 K": -101}}, "gap_of_these_bands_eV": 0.01}, "structure": {"cell": {"a": 7.551, "b": 6.544, "c": 6.266}, "sites": [["Cu", "2a", 0, 0.1664, 0], ["Cu", "4b", 0.2514, 0.3316, 0.499], ["Sb", "2a", 0, 0.8333, 0.5026], ["S", "2a", 0, 0.1802, 0.6356], ["S", "2a", 0, 0.8324, 0.1145], ["S", "4b", 0.2388, 0.3428, 0.1352]], "relaxed_in": "r²SCAN", "starting_structure": "a calculated one from the Materials Project"}, "ground_state": {"method": "r²SCAN", "program": "dft", "energy_above_hull_meV_per_atom": 21, "magnetic_order": "none"}, "notes_on_the_results": {"notes": ["The undoped crystal's own electrons and holes change the coefficient by 10 μV/K or more up to 10¹⁹ per cm³ at 300 K, up to 10²⁰ at 600 K and up to 10²¹ at 900 K, and the second set's often at heavier doping and lower temperature too. Those values hang on the gap, and on giving electrons and holes the same relaxation time. r²SCAN usually makes a gap too narrow. HSE06 gives these bands a gap of 0.49 eV.", "The bands have a gap of 0.01 eV, against a gap or overlap of under 0.05 eV without spin–orbit coupling. A narrow gap or an overlap can change much with the method, and these results with it.", "Within 0.3 eV of their bottom, the conduction bands have minima at Γ (one valley), at a point near k = (0, 0, 0.28) (2 valleys, 0.06 eV higher), at a point near k = (0, 0.5, 0.2) (2 valleys, 0.14 eV higher) and at the zone-boundary point k = (0, 0, 0.5) (one valley, with one spin, 0.24 eV higher). Here k is in the reciprocal axes of the conventional cell. Valleys with a barrier of under 15 meV between them count as one. Where the coupling parts the spins, a valley that is named for a point may lie beside it.", "If the real crystal has a gap, even HSE06 may leave it too narrow or closed, since the structure was relaxed without one, which can move the bonds that set it.", "The highest power factor is sought among the dopings of 10¹⁷ to 10²¹ per cm³ that give the coefficient the carriers' own sign, and leave the Fermi level within 0.5 eV of the gap. At 900 K it is still rising at one of those limits. At 300 K its coefficient is under 100 μV/K in size, so the carriers' own conduction of heat would leave a poor thermoelectric.", "The remaining notes are on the crystal's structure and ground state.", "Another structure of this formula, a measured one (COD 9011133) in space group I-42m, lies 7 meV per atom below the crystal."]}, "run_times": {"this_property": ["r²SCAN+SOC single point with band energies, 4 runs (16 atoms, 200 k-points): from 60 s (bands at 9 k-points) to 2.4 min (bands at 120 k-points) on 16 vCPUs (AMD EPYC), summing to 5.8 min.", "BoltzTraP2, band interpolation and Boltzmann transport (16 atoms, 20 bands, 153 irreducible k-points): 10 s on 4 vCPUs (Intel Xeon).", "BoltzTraP2, band interpolation and search for valleys (16 atoms, 20 bands, 153 irreducible k-points): 6 s on 4 vCPUs (Intel Xeon).", "Together these used 94 vCPU-minutes."]}}